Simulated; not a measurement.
{"subject": "A step of wet etching: the Si–O bond of SiF₃–OB(OH)₂, attacked in water by HF, with 3 further water molecules", "context": "The cluster is a free molecule that stands for one site of borosilicate glass, with no lattice to hold it. The etchant is met in dilute HF. Clusters and etchants are crossed systematically, so this needn't be a workable etch, and one step's rate isn't a film's etch rate.", "cluster_smiles": "OB(O)[O:2][Si:1](F)(F)F", "etchant_smiles": "[FH:3]", "numbered_atoms": "1 is the centre, 2 leaves it, and 3 or an atom like it attacks. Protons on N, O, S and halogens are free to move, so the names are of the starting forms.", "total_charge": 0, "method": {"search": "A learned potential (OrbMol-v2), with a correction for the solvent that we fitted to DFT, searched at random for the complexes, intermediates and saddles, with protons passing directly or by way of the other molecules. It kept only paths on which the named etchant breaks the named bond, though a water may bind the centre too, and which leave the cluster's other bonds whole. So an attack by another of the molecules, on another bond or on a capping group may be faster. Most of that search ran on a quicker network that we taught to copy the potential, which then refined the lowest. All structures are closed shells, so no path by way of radicals, or of the solid's own electrons and holes, was searched.", "structures_and_vibrations": "B3LYP-D4 in PySCF, in a C-PCM continuum of water with SMD's radii (but at least 2 Å for metals), then converged the lowest candidates, followed each saddle downhill to both its ends by relaxations in short steps, and gave the vibrations, by differences of its forces. Its basis is def2-SVP on H to F, and def2-TZVP on heavier atoms without the main groups' f functions, with diffuse functions on N, chalcogens and halogens. Every structure, vibration and energy here is from DFT or beyond. ", "energies": "Final energies are single points by PySCF, in the def2-TZVPD basis with density fitting, in SMD's continuum of water at 25 °C, with SMD18's radii for Br and I and at least 2 Å for each metal. Elements past Kr have def2's scalar-relativistic core potentials, and there is no other relativity, no spin–orbit coupling and no counterpoise correction. The second continuum is C-PCM, with 1.2 times the van der Waals radii (1.32 Å for H, and at least 2.4 Å for metals) and no surface tensions. The values in a vacuum are on the same structures. There most ions with two or more negative charges don't bind their last electrons, which only the basis holds in. CCSD(T) is a composite estimate of its basis limit in a vacuum, with ωB97M-V's solvation energy added: Hartree–Fock in quadruple zeta, MP2's correlation extrapolated from triple and quadruple zeta (both by PySCF), and Psi4's DLPNO-CCSD(T) less its local MP2 in triple zeta, with its normal cut-offs, but for a tight one on pairs and looser ones on triples. The bases are jun-cc-pV(n+d)Z for H, B to F and Al to Cl, cc-pwCVnZ for the d block, and aug-cc-pwCVnZ less its highest diffuse shell for the heavier p block, with core potentials from Cu on. The d block's outer cores and the heavier p block's d shells are correlated, and other cores are frozen. On 14 small reactions of ours, the local approximation was 0.014 eV (0.6% of their mean size) from canonical CCSD(T) on average, and at most 0.04 eV (3%), and bound every complex a little too weakly.", "charges_and_bond_orders": "Charges, Wiberg's bond orders (both in intrinsic atomic orbitals) and frontier levels are ωB97M-V's in SMD. Atoms are numbered by their lines in that point's own structure, and angles are in degrees.", "free_energies": "A free energy adds to each method's energy the zero-point and thermal terms of a rigid rotor and harmonic oscillator, with Grimme's free-rotor entropy for soft modes, at 1 mol/L. Each state is the lowest arrangement that was found for it, with no symmetry number or entropy of conformers, so values are for one bond. Changes of conformer and of hydrogen bonds, the moves of protons away from an intermediate's centre or within the reactants' and products' complexes, and a metal's uptake of water are all taken to be fast.", "barriers_and_rates": "The barrier is the largest rise in free energy along the path, from the separate reactants, their complex, or any intermediate that is reached before that rise's top. B3LYP-D4, with estimated thermal terms, judges which minima off the path are so reached. But where such a minimum seemed deep enough to raise the barrier, and its way in lay within about 30 kJ/mol of that top, ωB97M-V at 25 °C settles it for all methods. Every method's barrier is along the path that is lowest by ωB97M-V, which needn't be its own lowest. Rates are Eyring's, with no tunnelling or recrossing. The continuum is that of pure water at 25 °C at every temperature, which is a rough stand-in for a hot or concentrated bath, and its own entropy is counted in the energy. Bringing molecules together costs a gas's entropy here, so a barrier from the separate reactants probably grows too fast with temperature, by roughly 15 kJ/mol in 100 K, and these rates give no reliable activation energy."}, "known_errors": "These calculations missed their check against measurements, in every method. On 31 measured rates of molecules in water, ωB97M-V's barriers are 13 kJ/mol (17%) off on average, which is over a hundredfold in rate. It orders 49 of 53 clearly different pairs of molecules' rates rightly, but its differences are about as far off as the measured ones are large. Against 19 etch rates of Si, Ge and their compounds, each taken as one site's barrier, it's 27 kJ/mol (30%) off, and orders only 16 of 21 clear pairs rightly, so it doesn't predict selectivities. Its 22 activation energies are 30 kJ/mol (51%) too low on average. No molecule tested an oxidation, fluoride's attack on Si, or any bond of Si or Ge but Si–O, and nothing tested HfO₂, ZrO₂, a low-k film or any III–V compound but AlN. For Si–O bonds, ωB97M-V's barriers are 13 kJ/mol (19%) too high on average for four methylsiloxanes with H₃O⁺ and OH⁻, but 30 (30%) too low against six etch rates of silica. In our own tests, three new searches in place of the one, with an earlier and less thorough way of following them up, moved 102 barriers by 4 kJ/mol (6%) on average, 13 of them by over 10, and by at most 26. Converging and vibrating the structures again in a triple-zeta basis on every atom moved 21 smaller cases' barriers by 1.2 kJ/mol (1.4%) on average, and by at most 4. The forces leave out the grid's response. Adding it, on a finer grid, moved 34 structures' free energies by 0.3 kJ/mol on average (0.4% of a typical barrier), and by at most 3.", "separate_reactants": {"about": "The zero of every level is the cluster alone at 1 mol/L, and the etchant together with its waters at 1 mol/L, each in the continuum.", "cluster": {"centre": "Si5", "centre's_charge": 2.17, "centre's_neighbours": [{"atoms": "Si5–O4", "group": "O(B), which leaves", "length_ang": 1.591, "bond_order": 0.75, "charge": -0.89, "hydrogen_bonds_accepted": 0}, {"atoms": "Si5–F6", "group": "F", "length_ang": 1.583, "bond_order": 0.67, "charge": -0.56, "hydrogen_bonds_accepted": 0, "angle_from_the_leaving_atom": 113}, {"atoms": "Si5–F7", "group": "F", "length_ang": 1.583, "bond_order": 0.67, "charge": -0.56, "hydrogen_bonds_accepted": 0, "angle_from_the_leaving_atom": 113}, {"atoms": "Si5–F8", "group": "F", "length_ang": 1.581, "bond_order": 0.67, "charge": -0.56, "hydrogen_bonds_accepted": 0, "angle_from_the_leaving_atom": 109}], "highest_filled_eV": -12.099, "lowest_empty_eV": 0.491}, "etchant_with_its_waters": {"molecules": "HF + 3 H₂O", "highest_filled_eV": -11.694}}, "mechanism": "associative: the centre takes a new group, and the bond breaks afterwards", "lowest_path_found": [{"point": "the reactants' complex", "molecules": "BSiH₂O₃F₃ + HF + 3 H₂O", "free_energy_at_25_C_kJ_per_mol": {"ωB97M-V": 26.4, "PBE0-D3(BJ)": 26.3, "r²SCAN-D4": 21.7, "LC-ωPBE-D3(BJ)": 27.4, "CCSD(T)": 31.5, "ωB97M-V in C-PCM": 32.6}, "energy_without_thermal_terms_by_ωB97M-V_kJ_per_mol": -26.9, "centre": "Si5", "centre's_charge": 2.15, "centre's_neighbours": [{"atoms": "Si5–O4", "group": "O(B), which leaves", "length_ang": 1.566, "bond_order": 0.78, "charge": -0.87, "hydrogen_bonds_accepted": 0}, {"atoms": "Si5–F6", "group": "F", "length_ang": 1.584, "bond_order": 0.66, "charge": -0.56, "hydrogen_bonds_accepted": 0, "angle_from_the_leaving_atom": 112}, {"atoms": "Si5–F7", "group": "F", "length_ang": 1.583, "bond_order": 0.66, "charge": -0.56, "hydrogen_bonds_accepted": 0, "angle_from_the_leaving_atom": 114}, {"atoms": "Si5–F8", "group": "F", "length_ang": 1.588, "bond_order": 0.66, "charge": -0.57, "hydrogen_bonds_accepted": 0, "angle_from_the_leaving_atom": 111}]}, {"point": "saddle 1", "what": "Between the two ends of its descents, Si5–F9 forms and H15 moves from F9 to O11.", "unstable_mode_per_cm": "156i", "that_mode_mostly_changes": ["Si5–F9", "O11–H15", "F9–H15"], "free_energy_at_25_C_kJ_per_mol": {"ωB97M-V": 29.7, "PBE0-D3(BJ)": 33.2, "r²SCAN-D4": 24.2, "LC-ωPBE-D3(BJ)": 34.1, "CCSD(T)": 38.8, "ωB97M-V in C-PCM": 37.1}, "energy_without_thermal_terms_by_ωB97M-V_kJ_per_mol": -25.8, "centre": "Si5", "centre's_charge": 2.11, "centre's_neighbours": [{"atoms": "Si5–O4", "group": "O(B), which leaves", "length_ang": 1.589, "bond_order": 0.75, "charge": -0.87, "hydrogen_bonds_accepted": 0}, {"atoms": "Si5–F6", "group": "F", "length_ang": 1.609, "bond_order": 0.62, "charge": -0.59, "hydrogen_bonds_accepted": 0, "angle_from_the_leaving_atom": 103}, {"atoms": "Si5–F7", "group": "F", "length_ang": 1.59, "bond_order": 0.65, "charge": -0.57, "hydrogen_bonds_accepted": 0, "angle_from_the_leaving_atom": 118}, {"atoms": "Si5–F8", "group": "F", "length_ang": 1.591, "bond_order": 0.65, "charge": -0.57, "hydrogen_bonds_accepted": 0, "angle_from_the_leaving_atom": 118}, {"atoms": "Si5–F9", "group": "FH", "length_ang": 2.381, "bond_order": 0.15, "charge": -0.58, "hydrogen_bonds_accepted": 0, "angle_from_the_leaving_atom": 81}], "other_changing_bonds": [{"atoms": "F9–H15", "length_ang": 1.124, "bond_order": 0.42}, {"atoms": "O11–H15", "length_ang": 1.227, "bond_order": 0.4}]}, {"point": "intermediate 1", "what": "an adduct", "molecules": "BSiH₂O₃F₄⁻ + H₃O⁺ + 2 H₂O", "free_energy_at_25_C_kJ_per_mol": {"ωB97M-V": -6.8, "PBE0-D3(BJ)": -4.4, "r²SCAN-D4": -11.3, "LC-ωPBE-D3(BJ)": -4.7, "CCSD(T)": 2.6, "ωB97M-V in C-PCM": 6.3}, "energy_without_thermal_terms_by_ωB97M-V_kJ_per_mol": -72.4, "centre": "Si5", "centre's_charge": 2.06, "centre's_neighbours": [{"atoms": "Si5–O4", "group": "O(B), which leaves", "length_ang": 1.649, "bond_order": 0.66, "charge": -0.87, "hydrogen_bonds_accepted": 0}, {"atoms": "Si5–F6", "group": "F", "length_ang": 1.642, "bond_order": 0.58, "charge": -0.58, "hydrogen_bonds_accepted": 1, "angle_from_the_leaving_atom": 116}, {"atoms": "Si5–F7", "group": "F", "length_ang": 1.63, "bond_order": 0.61, "charge": -0.59, "hydrogen_bonds_accepted": 0, "angle_from_the_leaving_atom": 122}, {"atoms": "Si5–F8", "group": "F", "length_ang": 1.697, "bond_order": 0.52, "charge": -0.62, "hydrogen_bonds_accepted": 1, "angle_from_the_leaving_atom": 94}, {"atoms": "Si5–F9", "group": "F", "length_ang": 1.702, "bond_order": 0.5, "charge": -0.61, "hydrogen_bonds_accepted": 1, "angle_from_the_leaving_atom": 91}], "imaginary_modes_counted_as_real_per_cm": ["14i"]}, {"point": "saddle 2", "what": "Between the two ends of its descents, Si5–O10 forms and H21 moves from O12 to O11.", "unstable_mode_per_cm": "53i", "that_mode_mostly_changes": ["Si5–O10"], "free_energy_at_25_C_kJ_per_mol": {"ωB97M-V": 19.1, "PBE0-D3(BJ)": 28.8, "r²SCAN-D4": 15.9, "LC-ωPBE-D3(BJ)": 24.5, "CCSD(T)": 34.6, "ωB97M-V in C-PCM": 34.2}, "energy_without_thermal_terms_by_ωB97M-V_kJ_per_mol": -52.5, "centre": "Si5", "centre's_charge": 2.02, "centre's_neighbours": [{"atoms": "Si5–O4", "group": "O(B), which leaves", "length_ang": 1.697, "bond_order": 0.59, "charge": -0.87, "hydrogen_bonds_accepted": 0}, {"atoms": "Si5–F6", "group": "F", "length_ang": 1.691, "bond_order": 0.52, "charge": -0.61, "hydrogen_bonds_accepted": 1, "angle_from_the_leaving_atom": 92}, {"atoms": "Si5–F7", "group": "F", "length_ang": 1.7, "bond_order": 0.5, "charge": -0.61, "hydrogen_bonds_accepted": 1, "angle_from_the_leaving_atom": 88}, {"atoms": "Si5–F8", "group": "F", "length_ang": 1.665, "bond_order": 0.56, "charge": -0.62, "hydrogen_bonds_accepted": 0, "angle_from_the_leaving_atom": 161}, {"atoms": "Si5–F9", "group": "F", "length_ang": 1.64, "bond_order": 0.57, "charge": -0.61, "hydrogen_bonds_accepted": 0, "angle_from_the_leaving_atom": 100}, {"atoms": "Si5–O10", "group": "OH₂", "length_ang": 2.351, "bond_order": 0.18, "charge": -0.68, "hydrogen_bonds_accepted": 1, "angle_from_the_leaving_atom": 81}], "other_changing_bonds": [{"atoms": "O11–H21", "length_ang": 1.384, "bond_order": 0.28}, {"atoms": "O12–H21", "length_ang": 1.085, "bond_order": 0.55}]}, {"point": "intermediate 2", "what": "an adduct", "molecules": "BSiH₄O₄F₄⁻ + H₃O⁺ + H₂O", "free_energy_at_25_C_kJ_per_mol": {"ωB97M-V": -0.8, "PBE0-D3(BJ)": 9.7, "r²SCAN-D4": -3.6, "LC-ωPBE-D3(BJ)": 2.1, "CCSD(T)": 13.9, "ωB97M-V in C-PCM": 15.4}, "energy_without_thermal_terms_by_ωB97M-V_kJ_per_mol": -65.6, "centre": "Si5", "centre's_charge": 1.99, "centre's_neighbours": [{"atoms": "Si5–O4", "group": "O(B), which leaves", "length_ang": 1.705, "bond_order": 0.57, "charge": -0.86, "hydrogen_bonds_accepted": 0}, {"atoms": "Si5–F6", "group": "F", "length_ang": 1.679, "bond_order": 0.53, "charge": -0.64, "hydrogen_bonds_accepted": 0, "angle_from_the_leaving_atom": 96}, {"atoms": "Si5–F7", "group": "F", "length_ang": 1.701, "bond_order": 0.5, "charge": -0.62, "hydrogen_bonds_accepted": 1, "angle_from_the_leaving_atom": 96}, {"atoms": "Si5–F8", "group": "F", "length_ang": 1.68, "bond_order": 0.52, "charge": -0.64, "hydrogen_bonds_accepted": 0, "angle_from_the_leaving_atom": 96}, {"atoms": "Si5–F9", "group": "F", "length_ang": 1.71, "bond_order": 0.49, "charge": -0.61, "hydrogen_bonds_accepted": 1, "angle_from_the_leaving_atom": 92}, {"atoms": "Si5–O12", "group": "OH₂", "length_ang": 1.995, "bond_order": 0.34, "charge": -0.67, "hydrogen_bonds_accepted": 0, "angle_from_the_leaving_atom": 178}], "imaginary_modes_counted_as_real_per_cm": ["7i"]}, {"point": "saddle 3", "what": "Between the two ends of its descents, H16 moves from O10 to O4.", "unstable_mode_per_cm": "545i", "that_mode_mostly_changes": ["O10–H16", "O4–H16"], "free_energy_at_25_C_kJ_per_mol": {"ωB97M-V": -1.2, "PBE0-D3(BJ)": 8.7, "r²SCAN-D4": -6.8, "LC-ωPBE-D3(BJ)": 1.1, "CCSD(T)": 11.6, "ωB97M-V in C-PCM": 11.0}, "energy_without_thermal_terms_by_ωB97M-V_kJ_per_mol": -64.6, "note": "By ωB97M-V, with the thermal terms, it lies under a neighbouring minimum, and so is no barrier from that side.", "centre": "Si5", "centre's_charge": 2.0, "centre's_neighbours": [{"atoms": "Si5–O4", "group": "OH(B), which leaves", "length_ang": 1.827, "bond_order": 0.45, "charge": -0.76, "hydrogen_bonds_accepted": 0}, {"atoms": "Si5–F6", "group": "F", "length_ang": 1.668, "bond_order": 0.55, "charge": -0.63, "hydrogen_bonds_accepted": 0, "angle_from_the_leaving_atom": 175}, {"atoms": "Si5–F7", "group": "F", "length_ang": 1.672, "bond_order": 0.53, "charge": -0.6, "hydrogen_bonds_accepted": 1, "angle_from_the_leaving_atom": 91}, {"atoms": "Si5–F8", "group": "F", "length_ang": 1.68, "bond_order": 0.51, "charge": -0.61, "hydrogen_bonds_accepted": 1, "angle_from_the_leaving_atom": 89}, {"atoms": "Si5–F9", "group": "F", "length_ang": 1.665, "bond_order": 0.54, "charge": -0.63, "hydrogen_bonds_accepted": 0, "angle_from_the_leaving_atom": 87}, {"atoms": "Si5–O12", "group": "OH₂", "length_ang": 1.943, "bond_order": 0.36, "charge": -0.66, "hydrogen_bonds_accepted": 0, "angle_from_the_leaving_atom": 86}], "other_changing_bonds": [{"atoms": "O4–H16", "length_ang": 1.198, "bond_order": 0.41}, {"atoms": "O10–H16", "length_ang": 1.222, "bond_order": 0.41}]}, {"point": "intermediate 3", "what": "an adduct", "molecules": "BSiH₅O₄F₄ + 2 H₂O", "free_energy_at_25_C_kJ_per_mol": {"ωB97M-V": -11.7, "PBE0-D3(BJ)": 0.0, "r²SCAN-D4": -12.7, "LC-ωPBE-D3(BJ)": -8.0, "CCSD(T)": -2.0, "ωB97M-V in C-PCM": -2.3}, "energy_without_thermal_terms_by_ωB97M-V_kJ_per_mol": -81.6, "centre": "Si5", "centre's_charge": 2.01, "centre's_neighbours": [{"atoms": "Si5–O4", "group": "OH(B), which leaves", "length_ang": 1.923, "bond_order": 0.37, "charge": -0.71, "hydrogen_bonds_accepted": 0}, {"atoms": "Si5–F6", "group": "F", "length_ang": 1.682, "bond_order": 0.51, "charge": -0.61, "hydrogen_bonds_accepted": 1, "angle_from_the_leaving_atom": 87}, {"atoms": "Si5–F7", "group": "F", "length_ang": 1.661, "bond_order": 0.55, "charge": -0.62, "hydrogen_bonds_accepted": 0, "angle_from_the_leaving_atom": 88}, {"atoms": "Si5–F8", "group": "F", "length_ang": 1.66, "bond_order": 0.54, "charge": -0.63, "hydrogen_bonds_accepted": 0, "angle_from_the_leaving_atom": 86}, {"atoms": "Si5–F9", "group": "F", "length_ang": 1.66, "bond_order": 0.56, "charge": -0.63, "hydrogen_bonds_accepted": 0, "angle_from_the_leaving_atom": 177}, {"atoms": "Si5–O12", "group": "OH₂", "length_ang": 1.872, "bond_order": 0.41, "charge": -0.69, "hydrogen_bonds_accepted": 0, "angle_from_the_leaving_atom": 86}]}, {"point": "saddle 4", "what": "Between the two ends of its descents, Si5–O4 breaks.", "unstable_mode_per_cm": "49i", "that_mode_mostly_changes": ["O4–Si5"], "free_energy_at_25_C_kJ_per_mol": {"ωB97M-V": 8.3, "PBE0-D3(BJ)": 15.6, "r²SCAN-D4": 5.9, "LC-ωPBE-D3(BJ)": 11.7, "CCSD(T)": 15.9, "ωB97M-V in C-PCM": 18.4}, "energy_without_thermal_terms_by_ωB97M-V_kJ_per_mol": -58.0, "centre": "Si5", "centre's_charge": 2.07, "centre's_neighbours": [{"atoms": "Si5–O4", "group": "OH(B), which leaves", "length_ang": 3.054, "bond_order": 0.03, "charge": -0.74, "hydrogen_bonds_accepted": 0}, {"atoms": "Si5–F6", "group": "F", "length_ang": 1.655, "bond_order": 0.56, "charge": -0.62, "hydrogen_bonds_accepted": 0, "angle_from_the_leaving_atom": 79}, {"atoms": "Si5–F7", "group": "F", "length_ang": 1.641, "bond_order": 0.6, "charge": -0.6, "hydrogen_bonds_accepted": 0, "angle_from_the_leaving_atom": 77}, {"atoms": "Si5–F8", "group": "F", "length_ang": 1.615, "bond_order": 0.61, "charge": -0.6, "hydrogen_bonds_accepted": 0, "angle_from_the_leaving_atom": 176}, {"atoms": "Si5–F9", "group": "F", "length_ang": 1.656, "bond_order": 0.56, "charge": -0.62, "hydrogen_bonds_accepted": 0, "angle_from_the_leaving_atom": 84}, {"atoms": "Si5–O10", "group": "OH₂", "length_ang": 1.766, "bond_order": 0.52, "charge": -0.71, "hydrogen_bonds_accepted": 0, "angle_from_the_leaving_atom": 72}]}, {"point": "the products' complex", "molecules": "SiH₄O₂F₄ + BH₃O₃ + H₂O", "free_energy_at_25_C_kJ_per_mol": {"ωB97M-V": -15.1, "PBE0-D3(BJ)": -4.1, "r²SCAN-D4": -14.1, "LC-ωPBE-D3(BJ)": -11.9, "CCSD(T)": -5.7, "ωB97M-V in C-PCM": 1.8}, "energy_without_thermal_terms_by_ωB97M-V_kJ_per_mol": -88.2, "centre": "Si5", "centre's_charge": 2.01, "centre's_neighbours": [{"atoms": "Si5–O4", "group": "OH(B), which leaves", "length_ang": 4.14, "bond_order": 0, "charge": -0.76, "hydrogen_bonds_accepted": 0}, {"atoms": "Si5–F6", "group": "F", "length_ang": 1.664, "bond_order": 0.55, "charge": -0.63, "hydrogen_bonds_accepted": 0}, {"atoms": "Si5–F7", "group": "F", "length_ang": 1.662, "bond_order": 0.55, "charge": -0.63, "hydrogen_bonds_accepted": 0}, {"atoms": "Si5–F8", "group": "F", "length_ang": 1.692, "bond_order": 0.5, "charge": -0.61, "hydrogen_bonds_accepted": 1}, {"atoms": "Si5–F9", "group": "F", "length_ang": 1.666, "bond_order": 0.54, "charge": -0.64, "hydrogen_bonds_accepted": 0}, {"atoms": "Si5–O10", "group": "OH₂", "length_ang": 1.885, "bond_order": 0.41, "charge": -0.7, "hydrogen_bonds_accepted": 0}, {"atoms": "Si5–O11", "group": "OH₂", "length_ang": 1.871, "bond_order": 0.4, "charge": -0.68, "hydrogen_bonds_accepted": 0}]}], "barrier": {"at_25_C_kJ_per_mol": {"ωB97M-V": 29.7, "PBE0-D3(BJ)": 33.2, "r²SCAN-D4": 27.2, "LC-ωPBE-D3(BJ)": 34.1, "CCSD(T)": 38.8, "ωB97M-V in C-PCM": 37.1}, "range_over_the_methods_kJ_per_mol": 11.6, "that_range_as_percent_of_ωB97M-V's_barrier": 39, "by_ωB97M-V_it_runs": "from the separate reactants to saddle 1", "its_parts_by_ωB97M-V_kJ_per_mol": {"energy_in_a_vacuum": 7.9, "the_continuum": -33.8, "zero_point_energy": 3.8, "thermal_enthalpy": -0.1, "minus_T_times_entropy": 51.9}, "the_same_rise_by_the_structures'_B3LYP-D4_kJ_per_mol": 23.7}, "rates": [{"celsius": 25, "barrier_by_ωB97M-V_kJ_per_mol": 29.7, "log10_of_the_rate_per_second_with_1_mol_per_L_of_etchant": {"ωB97M-V": 7.6, "PBE0-D3(BJ)": 7.0, "r²SCAN-D4": 8.0, "LC-ωPBE-D3(BJ)": 6.8, "CCSD(T)": 6.0, "ωB97M-V in C-PCM": 6.3}, "log10_of_the_dilute_rate_constant_from_the_separate_reactants_by_ωB97M-V_L_per_mol_s": 7.6}, {"celsius": 80, "barrier_by_ωB97M-V_kJ_per_mol": 39.6, "log10_of_the_rate_per_second_with_1_mol_per_L_of_etchant": {"ωB97M-V": 7.0, "PBE0-D3(BJ)": 6.5, "r²SCAN-D4": 7.8, "LC-ωPBE-D3(BJ)": 6.4, "CCSD(T)": 5.7, "ωB97M-V in C-PCM": 5.9}}], "net_reaction": {"about": "That bond's reaction with the neutral reagent, between separate molecules in the continuum with no explicit water, each at 1 mol/L but for water, which is pure. Against eight measured equilibria, ωB97M-V's net reactions are 28 kJ/mol (109%) too favourable for the four in which HF replaces a borate's OH, and 6 (47%) off on average for the rest. Against the NBS tables (Wagman et al., J. Phys. Chem. Ref. Data 11, Suppl. 2, 1982), ωB97M-V in SMD hydrates a lone HF 14 kJ/mol (43%) too weakly, and a water 4 kJ/mol (16%) too strongly, which by itself makes the side with HF too high.", "smiles": "F + OB(O)O[Si](F)(F)F >> F[Si](F)(F)F + OB(O)O", "free_energy_at_25_C_kJ_per_mol": {"ωB97M-V": -26.4, "PBE0-D3(BJ)": -26.2, "r²SCAN-D4": -29.8, "LC-ωPBE-D3(BJ)": -24.7, "CCSD(T)": -27.9, "ωB97M-V in C-PCM": -23.2}, "energy_without_thermal_terms_by_ωB97M-V_kJ_per_mol": -20.3}, "other_saddles_or_held_points": {"about": "These are the structures' own B3LYP-D4 energies, with no thermal terms, above the reactants' complex. None is on the paths above.", "list": [{"between": ["intermediate 3", "an adduct"], "is_a_saddle": true, "energy_kJ_per_mol": -14.9, "changing_bonds_ang": ["O–H 1.22", "O–H 1.19"]}, {"between": ["the products' complex", "an adduct"], "is_a_saddle": true, "energy_kJ_per_mol": -10.9, "changing_bonds_ang": ["O–Si 2.91"]}, {"between": ["intermediate 3", "intermediate 1"], "is_a_saddle": true, "energy_kJ_per_mol": 9.5, "changing_bonds_ang": ["O–H 1.48", "Si–O 3.32", "O–H 1.05"]}, {"between": ["intermediate 2", "an adduct"], "is_a_saddle": true, "energy_kJ_per_mol": 12.2, "changing_bonds_ang": ["Si–F 2.70", "F–H 1.01", "O–H 1.43"]}, {"between": ["the reactants' complex", "an adduct"], "is_a_saddle": false, "energy_kJ_per_mol": 24.5, "changing_bonds_ang": ["Si–O 3.37"]}]}, "starts_in_the_search": 7441, "series": ["SiF₃ bound to a glass's dopant through O, in which what changes is the group that leaves", "SiF₃–OB(OH)₂ with each etchant"], "structures_ang": {"the separate cluster": ["O -0.459 -1.882 -1.323", "B -0.449 -0.943 -0.343", "O -1.244 -1.026 0.756", "O 0.401 0.158 -0.443", "Si 0.747 1.443 0.429", "F -0.499 2.400 0.629", "F 1.290 1.078 1.870", "F 1.872 2.278 -0.303", "H 0.159 -1.699 -2.048", "H -1.817 -1.808 0.776"], "the reactants' complex": ["O -1.888 -0.505 -1.145", "B -1.424 0.477 -0.345", "O -1.538 1.805 -0.663", "O -0.797 0.182 0.853", "Si 0.044 0.197 2.174", "F 0.054 -1.219 2.883", "F 1.549 0.646 1.972", "F -0.571 1.207 3.235", "F 1.482 -1.770 0.178", "O 1.250 2.457 -0.806", "O -0.988 -2.886 -0.312", "O 1.754 -0.086 -1.518", "H -1.644 -1.418 -0.824", "H -1.981 1.964 -1.511", "H 0.278 2.462 -0.697", "H 1.580 0.850 -1.214", "H 1.603 2.702 0.064", "H -0.086 -2.588 -0.067", "H -1.388 -3.188 0.519", "H 1.123 -0.249 -2.238", "H 1.588 -1.038 -0.539"], "saddle 1": ["O -0.518 -1.284 -0.933", "B 0.308 -1.644 0.088", "O 1.396 -2.438 -0.120", "O 0.030 -1.266 1.392", "Si 0.388 -0.265 2.573", "F -0.360 -0.921 3.837", "F 1.886 -0.228 3.103", "F -0.292 1.172 2.550", "F 1.558 0.817 0.804", "O 0.556 0.447 -2.912", "O 0.187 1.955 -0.730", "O -2.213 0.754 -0.230", "H -1.217 -0.640 -0.662", "H 1.515 -2.695 -1.047", "H 0.909 1.378 0.077", "H 0.272 -0.333 -2.390", "H 1.481 0.275 -3.144", "H 0.380 1.517 -1.609", "H -0.736 1.663 -0.516", "H -2.564 0.771 0.674", "H -2.967 0.964 -0.804"], "intermediate 1": ["O 0.667 -1.443 2.602", "B 0.350 -0.361 1.836", "O 1.092 0.800 1.950", "O -0.667 -0.313 0.923", "Si -1.555 -1.363 0.013", "F -0.854 -1.900 -1.371", "F -3.066 -1.799 0.440", "F -0.966 -2.738 0.816", "F -2.225 -0.072 -0.870", "O 1.693 -0.554 -1.815", "O -0.992 2.337 -1.195", "O 1.370 1.666 -0.561", "H 0.128 -2.216 2.356", "H 1.831 0.746 2.576", "H -1.510 1.513 -1.060", "H 1.945 -0.434 -2.744", "H 0.861 -1.062 -1.836", "H -1.378 2.990 -0.590", "H 0.411 1.988 -0.806", "H 1.349 1.428 0.412", "H 1.516 0.787 -1.075"], "saddle 2": ["O 2.709 0.102 -0.521", "B 1.705 0.042 0.412", "O 1.793 0.866 1.527", "O 0.613 -0.755 0.336", "Si -0.113 -1.812 -0.775", "F 1.188 -1.675 -1.846", "F -1.559 -1.659 0.106", "F -1.029 -2.376 -2.046", "F 0.324 -3.258 -0.135", "O -0.798 0.223 -1.732", "O -0.614 2.005 2.083", "O -2.115 0.890 0.470", "H 2.520 -0.518 -1.249", "H 2.581 1.430 1.533", "H 0.289 1.612 1.970", "H -1.335 0.072 -2.529", "H -0.055 0.778 -2.024", "H -0.878 1.818 2.999", "H -2.097 -0.082 0.652", "H -1.667 0.926 -0.423", "H -1.464 1.372 1.191"], "intermediate 2": ["O -1.630 -0.967 -2.300", "B -1.137 0.017 -1.481", "O -1.383 1.344 -1.834", "O -0.430 -0.175 -0.353", "Si 0.203 -1.519 0.484", "F -1.089 -1.706 1.539", "F -0.474 -2.694 -0.542", "F 1.643 -1.609 -0.376", "F 0.974 -0.510 1.631", "O -0.292 3.171 -0.403", "O 1.294 2.120 1.186", "O 0.973 -3.052 1.502", "H -1.388 -1.842 -1.942", "H -1.883 1.480 -2.653", "H -0.750 2.471 -0.992", "H 0.388 2.687 0.277", "H -0.983 3.615 0.121", "H 1.157 1.151 1.309", "H 2.206 2.220 0.869", "H 0.658 -3.134 2.418", "H 1.945 -3.069 1.539"], "saddle 3": ["O -0.563 0.091 -2.899", "B -1.071 -0.267 -1.687", "O -2.301 -0.855 -1.590", "O -0.396 -0.062 -0.489", "Si 1.342 0.338 -0.093", "F 2.966 0.577 0.206", "F 0.865 1.693 0.762", "F 1.471 1.153 -1.557", "F 1.198 -0.695 1.205", "O -1.811 -0.390 1.446", "O -0.828 1.522 2.946", "O 1.805 -1.240 -1.129", "H 0.289 0.556 -2.805", "H -2.747 -0.946 -2.446", "H -1.492 0.281 2.130", "H -1.086 -0.260 0.471", "H -1.676 -1.272 1.831", "H -0.385 1.245 3.764", "H -0.105 1.709 2.314", "H 2.525 -1.140 -1.776", "H 2.000 -2.038 -0.605"], "intermediate 3": ["O -2.122 -1.671 -1.666", "B -1.393 -0.527 -1.682", "O -1.657 0.492 -2.545", "O -0.323 -0.327 -0.801", "Si 0.679 -1.565 0.276", "F -0.776 -2.362 0.556", "F 0.988 -2.441 -1.101", "F 1.962 -0.534 0.066", "F 1.523 -2.583 1.280", "O 0.608 2.028 -0.801", "O 1.156 1.946 1.908", "O 0.212 -0.492 1.737", "H -1.860 -2.261 -0.935", "H -2.430 0.331 -3.108", "H 0.066 0.638 -0.833", "H 0.824 2.176 0.149", "H -0.084 2.672 -1.018", "H 2.090 1.991 2.174", "H 0.680 2.521 2.530", "H -0.725 -0.479 1.994", "H 0.582 0.445 1.822"], "saddle 4": ["O 0.353 2.517 -1.726", "B 0.872 1.600 -0.853", "O 1.234 2.010 0.415", "O 1.012 0.293 -1.222", "Si -1.710 -1.028 -0.803", "F -0.813 -2.311 -1.341", "F -1.806 -0.464 -2.341", "F -3.093 -1.809 -0.514", "F -2.162 0.464 -0.244", "O -0.788 -1.181 0.696", "O -0.360 0.704 2.311", "O 1.733 -1.805 0.511", "H 0.137 2.141 -2.593", "H 1.143 2.967 0.543", "H 0.224 1.266 1.752", "H -0.714 -0.389 1.370", "H 0.122 -1.612 0.659", "H 2.059 -2.612 0.081", "H 2.235 -1.725 1.338", "H 1.448 -0.289 -0.566", "H -1.126 1.260 2.528"], "the products' complex": ["O -2.060 0.776 3.234", "B -1.331 0.733 2.081", "O -1.035 -0.511 1.531", "O -0.887 1.857 1.460", "Si 0.306 0.241 -2.160", "F -1.051 1.075 -2.640", "F 1.379 1.137 -3.060", "F 0.490 1.234 -0.803", "F 0.109 -0.913 -3.345", "O 1.762 -0.760 -1.503", "O -0.705 -0.893 -1.067", "O 1.761 -1.171 1.046", "H -2.226 1.675 3.556", "H -1.428 -1.260 2.008", "H -1.451 -1.367 -1.470", "H 1.799 -0.913 -0.491", "H 2.629 -0.414 -1.775", "H 0.866 -0.922 1.353", "H 2.365 -0.573 1.514", "H -0.391 1.679 0.635", "H -0.901 -0.709 -0.104"]}, "run_times": ["search by a learned potential (OrbMol-v2) plus a model of solvation, 2 runs (11 to 21 atoms): 238 to 1,101 s each on 16 vCPUs (AMD EPYC).", "convergence of saddles, with the descents to their ends, by B3LYP-D4 in C-PCM water, in PySCF, 9 runs (21 atoms): 227 to 1,085 s each on 8 vCPUs (AMD EPYC, Intel Xeon).", "relaxation of the lowest candidates by B3LYP-D4 in C-PCM water, in PySCF, 5 runs (21 atoms): 222 to 324 s each on 8 vCPUs (AMD EPYC).", "vibrations by B3LYP-D4 in C-PCM water, in PySCF, 9 runs (21 atoms): 353 to 669 s each on 16 vCPUs (AMD EPYC).", "def2-TZVPD single points in PySCF, in four functionals in SMD water, and in ωB97M-V also in C-PCM and a vacuum, 19 runs (2 to 21 atoms): 11 to 818 s each on 4 vCPUs (AMD EPYC, Intel Xeon).", "search by a learned potential (OrbMol-v2) plus a model of solvation, 4 runs (2 to 10 atoms): 11 to 184 s each on 4 vCPUs (AMD EPYC, Intel Xeon).", "relaxation of the lowest candidates by B3LYP-D4 in C-PCM water, in PySCF, 5 runs (2 to 11 atoms): 12 to 211 s each on 4 vCPUs (AMD EPYC, Intel Xeon).", "vibrations by B3LYP-D4 in C-PCM water, in PySCF, 5 runs (2 to 11 atoms): 7 to 187 s each on 4 vCPUs (AMD EPYC)."]}